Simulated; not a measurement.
{"formula": "Ba3Lu2O6", "space_group": "I4/mmm", "property": "surface energy and band edges", "of": {"face": "(1 0 3)", "termination": "Ba, with 2 O at 0.75 Å beneath it as cut"}, "method": {"name": "r²SCAN on a slab, with HSE06 for the band edges that are marked so", "program": "dft", "known_error": "In our tests on ten faces, ionisation energies were on average 0.4 eV off in HSE06 and 0.8 in r²SCAN, and up to 1.1 and 1.7 too low (MgO), and seven faces' affinities 0.3 and 0.4 eV off on average, and up to 0.9 and 1.2; the surface energy is untested."}, "notes": ["The band edges are the crystal's own, and leave out the face's states in the gap.", "The cut breaks 22.3 Ba–O (2.80 to 3.06 Å) and 3.7 Lu–O (2.18 Å) bonds per nm², for the two new faces together.", "The slab is bare and stoichiometric. A learned potential (PET-OMat) chose its cut and starting positions, from which r²SCAN relaxed it, with its middle held. A reconstruction may have been missed.", "The remaining notes are on the crystal's structure and ground state.", "The gap in r²SCAN is typically 20 to 30% too narrow, by our tests."], "caution": "Some of these results are doubtful; see the notes after them.", "structure": {"cell": {"a": 4.296, "c": 21.443}, "sites": [["Ba", "2a", 0, 0, 0], ["Ba", "4e", 0, 0, 0.1825], ["Lu", "4e", 0, 0, 0.3982], ["O", "4e", 0, 0, 0.3021], ["O", "8g", 0, 0.5, 0.0838]], "relaxed_in": "r²SCAN", "starting_structure": "a calculated one, made by putting other elements into a structure from the Materials Project or the Crystallography Open Database and relaxing it with the learned potential PET-OMat", "slab": {"atoms": 55, "thickness_A": 18.4, "surface_cell": {"a": 4.3, "b": 12.69, "gamma": 99.7}}}, "values": {"surface_energy_J_per_m2": 0.9, "ionisation_energy_eV": 3.19, "electron_affinity_eV": 0.44, "ionisation_energy_hse06_eV": 3.91, "electron_affinity_hse06_eV": 0.04, "gap_at_face_eV": 1.76, "filled_surface_states_above_valence_top_eV": 0.38, "empty_surface_states_below_conduction_bottom_eV": 0.61, "tensile_surface_stress_averaged_over_directions_N_per_m": 0.3, "outer_atoms_move_out_from_slab_middle_A": {"Ba": -0.2}}, "ground_state": {"method": "r²SCAN", "program": "dft", "energy_above_hull_meV_per_atom": 16, "magnetic_order": "none"}, "notes_on_the_results": {"notes": ["The lowest of the face's empty states lies only 1.05 eV under the vacuum level, and so may reach well outside the face.", "Another cut of this face gives 0.94 J/m²."]}, "run_times": {"this_property": ["The learned potential PET-OMat, first guess at the structure, which DFT may not use (11 atoms): 10 s on 4 vCPUs (AMD EPYC).", "The learned potential PET-OMat, screening and relaxations of candidate slabs, 3 runs (at most 128 atoms): from 46 s (1 face) to 3.6 min (13 faces) on 16 vCPUs, summing to 5.7 min.", "r²SCAN relaxation in a fixed cell (11 atoms, 16 k-points, cell with vacuum, 4 steps): 5 s on 4 vCPUs (AMD EPYC 9R45).", "r²SCAN single point, 3 runs (11 atoms): from 7 s (60 k-points) to 13 s (75 k-points) on 4 vCPUs (Intel Xeon), summing to 29 s.", "r²SCAN relaxation in a fixed cell (22 atoms, 16 k-points, cell with vacuum, 3 steps): 21 s on 4 vCPUs (AMD EPYC).", "r²SCAN relaxation in a fixed cell, 6 runs (8 k-points, cell with vacuum): from 25 s (33 atoms, 5 steps) to 56 s (55 atoms, 7 steps) on 16 vCPUs (AMD EPYC), summing to 4.3 min.", "r²SCAN single point, 7 runs: from 7 s (11 atoms, 9 k-points, cell with vacuum) to 57 s (33 atoms, 10 k-points, cell with vacuum) on 4 vCPUs (AMD EPYC), summing to 3.1 min.", "r²SCAN single point, 5 runs (10 k-points, cell with vacuum): from 18 s (33 atoms) to 38 s (55 atoms) on 16 vCPUs (AMD EPYC), summing to 2.2 min.", "r²SCAN single point with band energies, 4 runs (cell with vacuum): from 16 s (22 atoms, 25 k-points, bands at 23 k-points) to 76 s (55 atoms, 10 k-points, bands at 24 k-points) on 16 vCPUs (AMD EPYC), summing to 3.6 min.", "r²SCAN single point with band energies, 2 runs (11 atoms, bands at 1 k-point): 6 s (49 k-points) and 9 s (64 k-points) on 4 vCPUs.", "HSE06 single point with band energies (11 atoms, 64 k-points, bands at 1 k-point): 15 s on 16 vCPUs (AMD EPYC).", "HSE06 single point, 4 runs (cell with vacuum): from 9 s (11 atoms, 9 k-points) to 72 s (33 atoms, 9 k-points) on 16 vCPUs (AMD EPYC), summing to 2.6 min.", "Together these used 5.3 vCPU-hours.", "These runs were for 4 cuts of its faces together."]}}